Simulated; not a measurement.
{"formula": "BiAlO3", "space_group": "R3c", "property": "shifts of the vibrations at Γ with pressure", "method": {"name": "harmonic modes at Γ, from force constants by perturbation theory in r²SCAN, in cells with 2% less and more volume, with the shape and atoms relaxed", "program": "The DFT code, with our own scripts for the modes and their slopes", "known_error": "In our tests on 14 insulators without moments, half of 62 measured slopes, all under 10 cm⁻¹ per GPa, were met within 0.4, and nine in ten within 1.1."}, "notes": ["A Grüneisen parameter is −d ln ν/d ln V, and a slope is that times the frequency over the bulk modulus, both at zero pressure and 0 K.", "In our tests, two codes' Grüneisen parameters differed by up to 0.15 for lines above 170 cm⁻¹, and mostly by up to 0.4 for those from 90 to 150, and none under 90 was compared. For a line near 90 cm⁻¹ that pressure softens fast, they were −5.9 and −4.4.", "Polar modes are taken at their transverse frequencies.", "The vibrations are calculated without spin–orbit coupling, which can shift them with such heavy atoms.", "The remaining notes are on the crystal's structure and ground state.", "The measured crystal that matches it was made under high pressure, and may be only metastable at normal pressure.", "A real form can lie above another if it is made at high pressure or temperature. DFT can also misrank two forms, as r²SCAN puts rutile above anatase, and hcp Co above bcc.", "With spin–orbit coupling a gap in r²SCAN is usually too narrow, so it needn't be nearer the real one than the gap without."], "caution": "The crystal's structure or ground state is in some doubt; see the notes after the results.", "structure": {"cell": {"a": 5.373, "c": 13.358}, "sites": [["Bi", "6a", 0, 0, 0], ["Al", "6a", 0, 0, 0.2241], ["O", "18b", 0.1352, 0.3445, 0.295]], "relaxed_in": "r²SCAN", "starting_structure": "a measured one from the Crystallography Open Database"}, "values": {"highest_mode_slope_cm-1_per_GPa": 5.1, "highest_mode_gruneisen_parameter": 0.89, "least_gruneisen_parameter_of_modes_from_50_cm-1": -1.03, "modes": [{"frequency_cm-1": 76, "symmetry": "E", "allowed_in": "Raman and infrared", "gruneisen_parameter": 3.7, "slope_cm-1_per_GPa": 2.1, "kinetic_energy_and_motion": "Bi 93%"}, {"frequency_cm-1": 127, "symmetry": "E", "allowed_in": "Raman and infrared", "gruneisen_parameter": -0.9, "slope_cm-1_per_GPa": -0.9, "kinetic_energy_and_motion": "O 60%, Bi 27%"}, {"frequency_cm-1": 130, "symmetry": "A2", "allowed_in": "neither Raman nor infrared", "gruneisen_parameter": -0.2, "slope_cm-1_per_GPa": -0.2, "kinetic_energy_and_motion": "Bi 96%"}, {"frequency_cm-1": 131, "symmetry": "A1", "allowed_in": "Raman and infrared", "gruneisen_parameter": 4.8, "slope_cm-1_per_GPa": 4.9, "kinetic_energy_and_motion": "O 88%"}, {"frequency_cm-1": 240, "symmetry": "A1", "allowed_in": "Raman and infrared", "gruneisen_parameter": 0.1, "slope_cm-1_per_GPa": 0.2, "kinetic_energy_and_motion": "O 64%, Bi 19%, Al 17%"}, {"frequency_cm-1": 243, "symmetry": "E", "allowed_in": "Raman and infrared", "gruneisen_parameter": -1.03, "slope_cm-1_per_GPa": -1.9, "kinetic_energy_and_motion": "O 94%"}, {"frequency_cm-1": 327, "symmetry": "A2", "allowed_in": "neither Raman nor infrared", "gruneisen_parameter": 2.43, "slope_cm-1_per_GPa": 6.1, "kinetic_energy_and_motion": "O 96%"}, {"frequency_cm-1": 378, "symmetry": "E", "allowed_in": "Raman and infrared", "gruneisen_parameter": 2.22, "slope_cm-1_per_GPa": 6.4, "kinetic_energy_and_motion": "O 66%, Al 33%; stretches Al–O"}, {"frequency_cm-1": 387, "symmetry": "E", "allowed_in": "Raman and infrared", "gruneisen_parameter": 1.26, "slope_cm-1_per_GPa": 3.7, "kinetic_energy_and_motion": "O 60%, Al 39%"}, {"frequency_cm-1": 405, "symmetry": "E", "allowed_in": "Raman and infrared", "gruneisen_parameter": -0.4, "slope_cm-1_per_GPa": -1.2, "kinetic_energy_and_motion": "O 73%, Al 27%"}, {"frequency_cm-1": 406, "symmetry": "A1", "allowed_in": "Raman and infrared", "gruneisen_parameter": 0.91, "slope_cm-1_per_GPa": 2.8, "kinetic_energy_and_motion": "Al 63%, O 36%; stretches Al–O"}, {"frequency_cm-1": 440, "symmetry": "E", "allowed_in": "Raman and infrared", "gruneisen_parameter": 0.52, "slope_cm-1_per_GPa": 1.7, "kinetic_energy_and_motion": "O 93%"}, {"frequency_cm-1": 441, "symmetry": "A2", "allowed_in": "neither Raman nor infrared", "gruneisen_parameter": 1.59, "slope_cm-1_per_GPa": 5.4, "kinetic_energy_and_motion": "Al 76%, O 22%; stretches Al–O"}, {"frequency_cm-1": 512, "symmetry": "E", "allowed_in": "Raman and infrared", "gruneisen_parameter": 0.86, "slope_cm-1_per_GPa": 3.4, "kinetic_energy_and_motion": "Al 59%, O 40%; stretches Al–O"}, {"frequency_cm-1": 514, "symmetry": "A2", "allowed_in": "neither Raman nor infrared", "gruneisen_parameter": -0.63, "slope_cm-1_per_GPa": -2.5, "kinetic_energy_and_motion": "O 84%"}, {"frequency_cm-1": 614, "symmetry": "E", "allowed_in": "Raman and infrared", "gruneisen_parameter": 1.74, "slope_cm-1_per_GPa": 8.2, "kinetic_energy_and_motion": "O 92%; stretches Al–O"}, {"frequency_cm-1": 631, "symmetry": "A1", "allowed_in": "Raman and infrared", "gruneisen_parameter": 0.92, "slope_cm-1_per_GPa": 4.5, "kinetic_energy_and_motion": "O 95%; stretches Al–O"}, {"frequency_cm-1": 743, "symmetry": "A2", "allowed_in": "neither Raman nor infrared", "gruneisen_parameter": 0.89, "slope_cm-1_per_GPa": 5.1, "kinetic_energy_and_motion": "O 97%; stretches Al–O"}], "bulk_modulus_GPa": 130, "percent_change_of_axes_for_1_percent_of_volume": {"a": 0.27, "c": 0.46}}, "ground_state": {"method": "r²SCAN", "program": "dft", "energy_above_hull_meV_per_atom": 53, "magnetic_order": "none"}, "notes_on_the_results": {"notes": ["A separate calculation of its harmonic spectrum, by frozen waves, found no imaginary mode at its own wavevectors.", "The remaining notes are on the crystal's structure and ground state.", "Another structure of this formula, one built by analogy with a form of BiGaO₃, in space group Pcca, lies 7 meV per atom below the crystal.", "Without spin–orbit coupling, a wide gap in r²SCAN of an oxide of Bi is typically within about 10% of the measured edge of absorption."]}, "run_times": {"this_property": ["r²SCAN relaxation in a fixed cell, 5 runs (10 atoms, 7×7×7 k-mesh): from 7 s (1 step) to 15 s (6 steps) on 16 vCPUs (AMD EPYC), summing to 58 s.", "r²SCAN DFPT Γ-point phonons with their ground state, 3 runs (10 atoms, 108 k-points): 12 to 14 s each on 16 vCPUs (AMD EPYC), summing to 39 s.", "Together these used 26 vCPU-minutes."]}}